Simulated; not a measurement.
{"formula": "C20H20CuN10O8", "space_group": "P-1", "property": "refractive index and optical absorption", "method": {"name": "r²SCAN+rVV10 by independent particles, moved to HSE06's gap, without excitons, local fields, phonons or spin–orbit coupling", "program": "dft", "known_error": "We have no test on magnets, and in our tests on 54 other crystals with direct gaps over 1.2 eV, it missed the refractive index measured below the gap by 3% on average."}, "notes": ["The onsets share the error of HSE06's gap. In our tests on nine magnetic oxides of copper, HSE06's gap was always wider than the measured one, by 1.4 eV on average.", "Coordinates of k are in the reciprocal axes of the conventional cell.", "The remaining notes are on the crystal's structure and ground state.", "Without a U, the gap in r²SCAN+rVV10 of a compound with moments on an open d shell can be several times too narrow.", "r²SCAN+rVV10 can choose the wrong magnetic order, or give one to a crystal that really has none."], "caution": "Some of these results are doubtful; see the notes after them.", "structure": {"cell": {"a": 8.001, "b": 8.227, "c": 9.265, "alpha": 106.93, "beta": 99.66, "gamma": 96.15}, "sites": [["Cu", "1a", 0, 0, 0], ["C", "2i", 0.1038, 0.3571, 0.2182], ["C", "2i", 0.1314, 0.2792, 0.6758], ["C", "2i", 0.1939, 0.4026, 0.8204], ["C", "2i", 0.214, 0.9373, 0.7463], ["C", "2i", 0.2295, 0.2576, 0.5627], ["C", "2i", 0.2396, 0.4883, 0.2791], ["C", "2i", 0.324, 0.26, 0.1356], ["C", "2i", 0.354, 0.5034, 0.8514], ["C", "2i", 0.3906, 0.3565, 0.5947], ["C", "2i", 0.4528, 0.4788, 0.7392], ["O", "2i", 0.0234, 0.8233, 0.3594], ["O", "2i", 0.1726, 0.8099, 0.1237], ["O", "2i", 0.3712, 0.9342, 0.331], ["O", "2i", 0.4336, 0.8918, 0.1053], ["N", "2i", 0.1437, 0.9655, 0.8484], ["N", "2i", 0.1577, 0.2156, 0.1293], ["N", "2i", 0.2866, 0.8959, 0.628], ["N", "2i", 0.3279, 0.8789, 0.1863], ["N", "2i", 0.3786, 0.4252, 0.2265], ["H", "2i", 0.0277, 0.6449, 0.77], ["H", "2i", 0.0735, 0.8131, 0.2661], ["H", "2i", 0.1172, 0.4198, 0.9082], ["H", "2i", 0.1802, 0.1606, 0.4513], ["H", "2i", 0.204, 0.8745, 0.5242], ["H", "2i", 0.2506, 0.6189, 0.3522], ["H", "2i", 0.4058, 0.1791, 0.0778], ["H", "2i", 0.4081, 0.9623, 0.6406], ["H", "2i", 0.4022, 0.6002, 0.9629], ["H", "2i", 0.4677, 0.3376, 0.5072]], "relaxed_in": "r²SCAN+rVV10", "starting_structure": "a measured one from the Crystallography Open Database"}, "values": {"refractive_index_at_long_wavelengths": 1.72, "electronic_permittivity": 2.96, "refractive_index_at_589_nm": 1.75, "refractive_index_at_589_nm_by_polarisation": {"at 30° from b": 1.5, "at 40° from c": 1.82, "at 25° from a": 1.91}, "birefringence_at_long_wavelengths": 0.377, "birefringence_at_589_nm": 0.409, "abbe_number": 31, "onset_of_direct_absorption_at_1_per_μm_eV": 3.31, "onset_above_band_gap_eV": 0.02, "onset_of_direct_absorption_at_10_per_μm_eV": 5.72, "direct_absorption_at_589_nm_per_μm": 0, "efficiency_of_an_ideal_solar_cell_0.5_μm_thick_by_direct_absorption_percent": 0.7}, "ground_state": {"method": "r²SCAN+rVV10", "program": "dft", "energy_above_hull_meV_per_atom": 353, "magnetic_order": "ferromagnetic", "kind_of_order_is_decided_in_this_method": false}, "notes_on_the_results": {"notes": ["Every transition is moved up by 1.72 eV, which makes the least direct gap 3.30 eV, as in HSE06. That is also its band gap, to within 0.02 eV.", "The transition across r²SCAN+rVV10's least direct gap, at the zone-boundary point k = (0.5, 0.5, −0.5), is weak: its Kane energy 2|p|²/m is 0.02 eV, as a mean over polarisations. The first transition at that point whose mean Kane energy is 1 eV or more lies 2.47 eV higher.", "Some polarisation reaches 1 per μm at 3.30 eV, but from 4.15 to 5.02 eV none does, and only at 5.73 eV do they all. The first polarisation lies at 51° from a and the last at 36° from b, 86° apart. In between, the strongest absorption falls back to 0.00 per μm, at 3.63 eV.", "Up to 10 eV, the mean ε₂, smoothed by 0.1 eV, has peaks of 0.27 at 5.2 eV, 4.4 at 5.9 eV, 3.6 at 7.3 eV and 2.0 at 9.0 eV.", "The shift exceeds the gap that it corrects, so the strength of the absorption near the edge is uncertain. Where that absorption is strong, the index is uncertain too, even at long wavelengths. In a magnet one shift for all transitions is crude, and those within an ion's own shell, which colour many such crystals, are missing. Local fields, which are strong in a molecule or a molecular ion, would lower the index most along its bonds, and can halve the birefringence, though they hardly changed a carbonate's.", "A weaker band lies below the main absorption, and the onset at 1 per μm may be either's.", "The remaining notes are on the crystal's structure and ground state.", "Its volume ends 8% smaller than in the measured structure from which it began. The calculation leaves out thermal and zero-point expansion.", "The magnetic order is undecided, since the lowest states are too close to rank with confidence. The spins lie 8.0 Å or more apart and hardly couple, so they would be paramagnetic at all but the lowest temperatures."]}, "run_times": {"this_property": ["HSE06 single point with band energies (59 atoms, 18 k-points, bands at 6 k-points, spin-polarised): 61 s on 32 vCPUs (Intel Xeon).", "r²SCAN+rVV10 single point with independent-particle optics (59 atoms, 80 k-points, 249 bands, k·p interpolation between the k-points, spin-polarised): 3.3 min on 16 vCPUs (Intel Xeon).", "r²SCAN+rVV10 single point with independent-particle optics (59 atoms, 80 k-points, 1 k-point for the optics, 76 empty bands, spin-polarised): 3.9 min on 16 vCPUs (Intel Xeon).", "Together these used 2.5 vCPU-hours."]}}